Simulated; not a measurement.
{"reaction": "TaI5 + NH3 → TaI4(NH2) + HI", "what": "Exchange of I in tantalum pentaiodide with NH3, in the gas", "ligands": {"NH2": "amido"}, "about": "Each species is calculated as one uncharged molecule in vacuum, in its lowest form found, whatever its form in a real solid, liquid or vapour. Molecules are chosen to fill series, and some have never been made.", "series": ["Exchange of X in TaX5 with NH3, in the gas", "Exchange of I in TaI5 with a co-reactant, in the gas"], "method": {"program": "The DFT code, in Gaussian basis sets, with all electrons and scalar relativity (X2C).", "structures": "Shapes, conformers and spins were searched with the learned potential OrbMol-v2. The lowest few of each spin were then relaxed in PBE0-D3(BJ), which also gave the harmonic vibrations. That used x2c-TZVPPall on C and H, and the energies' basis on other atoms.", "energies": "Single points on those structures, each with a search for lower electronic states, in x2c-TZVPPall (quadruple zeta from K on) with added diffuse functions, and with no counterpoise correction. Open shells are unrestricted, and so is a singlet where that lowers it. Each species has the spin that is lowest in ωB97M-V, which is the main method. ωB97M(2) is a double hybrid.", "CCSD(T)": "On restricted Hartree–Fock orbitals, in x2c-TZVPPall, plus MP2's change on going to x2c-QZVPPall with added diffuse functions. Hf to Hg instead have cc-pwCVTZ-PP and cc-pwCVQZ-PP, with core potentials. The valence is correlated, with any shells just under it, and the rest is frozen. It isn't extrapolated to a complete basis.", "thermal_terms": "An ideal gas at 1 bar, of rigid rotors with PBE0-D3(BJ)'s unscaled harmonic vibrations. The entropy of modes under about 100 cm⁻¹ is damped by Grimme's formula. Only one conformer counts, so entropies and free energies of floppy molecules are rough. All the methods share these terms, and the spin–orbit shift.", "charges_and_bond_orders": "Intrinsic charges and spin populations come from the DFT code's own form of intrinsic atomic orbitals, and bond orders are Wiberg–Mayer indices in similar orbitals.", "spin_orbit_coupling": "Its shift is that of self-consistent two-component PBE0, in a triple-zeta basis with spin–orbit core potentials on heavy atoms. A light degenerate radical has its first-order lowering instead, and a free F, Cl or Br atom has its hydride's shift plus that lowering (an atom's from the DFT code's built-in PBE atom)."}, "check_against_measurements": "This reaction counts as unchecked, as the check had too few cases like it. On 30 measured exchange enthalpies (nearly all the mean, per ligand, of replacing all of a centre's halides, methyls or hydrides with HF or water), ωB97M-V is off by a mean of 5 kJ/mol (11%), and passes the marks that were set beforehand.", "check_of_the_search": "Of 139 random reactions that were searched again, with 2.5 times the effort and other random starts, 0 of 263 species and 2 of 32 saddles came out over 4 kJ/mol lower. The largest fall in a barrier was 41 kJ/mol (13%). The reaction enthalpies moved by a mean of 0.1 kJ/mol (0.04%). That leaves out 1 whose repeat hadn't ended.", "products_less_reactants": {"enthalpy_at_298_K_kJ_per_mol": {"ωB97M-V": 3.3, "PBE0-D3(BJ)": 20.4, "r²SCAN-D4": 13.5, "ωB97M(2)": 21.3, "CCSD(T)": 16.3}, "agreement": "The 5 values leave its sign open, as at least one is within 4 kJ/mol of zero. They span 18 kJ/mol.", "its_parts_kJ_per_mol": {"ωB97M-V electronic energy": 11.1, "spin–orbit shift": 4.0, "PBE0-D3(BJ) zero-point energy": -9.9, "heating to 298 K": -1.9}, "PBE0-D3(BJ)_entropy_at_298_K_J_per_mol_K": 7, "ωB97M-V_Gibbs_energy_at_1_bar_kJ_per_mol": {"298 K": 1, "500 K": -2, "700 K": -6}, "D3(BJ)_dispersion's_part_of_PBE0's_value_kJ_per_mol": 5.1}, "barrier": {"path": "One step, in the reactant's spin, in which one molecule of the co-reactant binds to the centre, and passes a hydrogen to the leaving ligand's donor atom. No other mechanism was searched, and one may be faster. Any complex of the two reactants isn't calculated here. Where a Lewis acid meets a base such as NH3 or H2O, the barrier from their complex can be higher by 100 kJ/mol or more.", "search": "It's the lowest found in 16 tries with the learned potential OrbMol-v2, refined in ωB97M-V. It was followed downhill to both sides in ωB97M-V too.", "check_against_measurements": "This kind of step is unchecked, as the check had no such case. A check on 9 measured activation energies (of β-hydride elimination from alkyls of B, Al and Ga, and of the decay of SiH4, Si2H6 and GeH4) missed its marks, as only 5 gave a saddle in PBE0. With ωB97M-V added for such saddles, 9 of the same cases give one, and ωB97M-V is off by a mean of 10 kJ/mol (6.3%), and most on Si2H6, whose saddle lies under its products. Its changes between like molecules are 83% off, and too few are clear for a verdict.", "notes": ["PBE0-D3(BJ) gave no saddle here that could be followed down to both sides, so for this barrier the structures and vibrations of the saddle and the reactants are ωB97M-V's."], "from_the_separate_reactants_to_the_saddle_without_tunnelling": {"enthalpy_at_298_K_kJ_per_mol": {"ωB97M-V": 27.6, "PBE0-D3(BJ)": 23.0, "r²SCAN-D4": 19.3, "ωB97M(2)": 34.1, "CCSD(T)": 29.9}, "agreement": "The 5 values agree on its sign. They span 15 kJ/mol, or 53% of ωB97M-V's.", "its_parts_kJ_per_mol": {"ωB97M-V electronic energy": 38.1, "spin–orbit shift": 3.5, "ωB97M-V zero-point energy": -8.7, "heating to 298 K": -5.1}, "ωB97M-V_entropy_at_298_K_J_per_mol_K": -152, "ωB97M-V_Gibbs_energy_at_1_bar_kJ_per_mol": {"298 K": 73, "500 K": 105, "700 K": 136}, "D3(BJ)_dispersion's_part_of_PBE0's_value_kJ_per_mol": -16.1}, "saddle_in_ωB97M-V_with_PBE0's_charges_and_orders": {"imaginary_wavenumber_cm⁻¹": 784, "breaking": [{"bond": "N–H", "length_Å": 1.555, "order": 0.26}, {"bond": "Ta–I", "length_Å": 3.463, "order": 0.19}], "forming": [{"bond": "I–H", "length_Å": 1.754, "order": 0.67}, {"bond": "Ta–N", "length_Å": 2.055, "order": 0.78}], "moving_hydrogen's_intrinsic_charge_e": 0.13, "centre's_intrinsic_charge_e": 0.96, "atoms_Å": "Ta 0.000 0.000 0.000; I 2.176 1.433 -0.641; I 0.435 -0.221 2.556; I -2.025 -1.750 -0.201; I -0.348 -0.017 -3.445; I -1.611 2.111 -0.111; N 1.052 -1.514 -0.907; H 0.515 -0.994 -2.271; H 2.053 -1.465 -1.038; H 0.726 -2.471 -0.899"}}, "rates": {"method": "Transition-state theory for this one path, with no tunnelling or recrossing, for a free precursor molecule in 100 Pa of the co-reactant. It's capped where the step or its reverse would outrun the collisions of hard spheres 5 Å across. Where the two bind by over about 90 kJ/mol, most of the precursor can be held as their complex, and reacts more slowly than this. It's the forward rate alone, in the high-pressure limit, so a small molecule at a reactor's pressure can be far slower, and a surface far faster. The rates aren't checked against measurements, and an error of 10 kJ/mol changes one 8-fold at 300 °C. The methods share their entropies, whose error can be tenfold too, and isn't in the spread.", "200 °C": {"log10_of_the_rate_per_s": {"ωB97M-V": -1.1, "PBE0-D3(BJ)": -0.6, "r²SCAN-D4": -0.2, "ωB97M(2)": -1.8, "CCSD(T)": -1.4}, "spread_across_methods_in_powers_of_ten": 1.6, "in_ωB97M-V": {"set_by": "the saddle", "ΔH_kJ_per_mol": 29, "log10_of_the_prefactor_of_exp(−ΔH/RT)_per_s": 2.1}}, "300 °C": {"log10_of_the_rate_per_s": {"ωB97M-V": -0.5, "PBE0-D3(BJ)": -0.1, "r²SCAN-D4": 0.3, "ωB97M(2)": -1.1, "CCSD(T)": -0.7}, "spread_across_methods_in_powers_of_ten": 1.3, "in_ωB97M-V": {"set_by": "the saddle", "ΔH_kJ_per_mol": 30, "log10_of_the_prefactor_of_exp(−ΔH/RT)_per_s": 2.2}}, "400 °C": {"log10_of_the_rate_per_s": {"ωB97M-V": -0.1, "PBE0-D3(BJ)": 0.3, "r²SCAN-D4": 0.6, "ωB97M(2)": -0.6, "CCSD(T)": -0.2}, "spread_across_methods_in_powers_of_ten": 1.1, "in_ωB97M-V": {"set_by": "the saddle", "ΔH_kJ_per_mol": 31, "log10_of_the_prefactor_of_exp(−ΔH/RT)_per_s": 2.4}}}, "species": [{"species": "TaI5", "name": "tantalum pentaiodide", "formula": "I5Ta", "spin": "singlet", "starts_relaxed": {"by the learned potential": 16, "by DFT, until clearly higher": 3}, "in_PBE0-D3(BJ)": {"bonds_to_the_centre": [{"ligand": "I", "count": 2, "distances_Å": {"Ta–I": 2.693}, "bond_order": 1.03, "relaxed_force_constant_N_per_m": 134, "ligand's_intrinsic_charge_e": -0.2}, {"ligand": "I", "count": 3, "distances_Å": {"Ta–I": 2.639}, "bond_order": 1.14, "relaxed_force_constant_N_per_m": 139, "ligand's_intrinsic_charge_e": -0.13}], "angles_degrees": {"I–Ta–I": [90, 120, 180]}, "centre's_charge_e": {"intrinsic": 0.79, "Bader": 1.96}, "dipole_moment_D": 0.0, "highest_filled_level_eV": -7.27, "orbital_gap_eV": 3.41, "zero_point_energy_kJ_per_mol": 8.3, "entropy_at_298_K_J_per_mol_K": 478, "strongest_harmonic_infrared_bands_[cm⁻¹,km/mol]": [[197, 86], [215, 80]], "atoms_Å": "Ta 0.000 0.000 0.000; I 1.691 2.094 -0.089; I 1.513 -1.142 1.836; I -1.691 -2.094 0.089; I 0.448 -0.469 -2.559; I -1.960 1.614 0.723"}}, {"species": "NH3", "name": "ammonia", "formula": "H3N", "smiles": "N", "spin": "singlet"}, {"species": "TaI4(NH2)", "name": "amidotetraiodotantalum", "formula": "H2I4NTa", "spin": "singlet", "starts_relaxed": {"by the learned potential": 24, "by DFT, until clearly higher": 3}, "in_PBE0-D3(BJ)": {"bonds_to_the_centre": [{"ligand": "I", "count": 2, "distances_Å": {"Ta–I": 2.651}, "bond_order": 1.08, "relaxed_force_constant_N_per_m": 152, "ligand's_intrinsic_charge_e": -0.19}, {"ligand": "I", "count": 2, "distances_Å": {"Ta–I": 2.705}, "bond_order": 0.98, "relaxed_force_constant_N_per_m": 129, "ligand's_intrinsic_charge_e": -0.24}, {"ligand": "NH2", "count": 1, "distances_Å": {"Ta–N": 1.944}, "bond_order": 1.17, "relaxed_force_constant_N_per_m": 381, "ligand's_intrinsic_charge_e": -0.17}], "angles_degrees": {"I–Ta–I": [92, 120, 171], "I–Ta–N": [85, 120]}, "centre's_charge_e": {"intrinsic": 1.03, "Bader": 2.19}, "dipole_moment_D": 1.78, "highest_filled_level_eV": -7.23, "orbital_gap_eV": 3.61, "zero_point_energy_kJ_per_mol": 75.0, "entropy_at_298_K_J_per_mol_K": 472, "strongest_harmonic_infrared_bands_[cm⁻¹,km/mol]": [[189, 108], [542, 127], [693, 66], [1527, 111], [3582, 74]], "atoms_Å": "Ta 0.000 0.000 0.000; I 0.175 0.645 -2.565; I 2.686 -0.210 0.242; I -2.654 0.515 0.060; I -0.368 -2.532 0.696; N 0.141 1.377 1.364; H -0.647 1.888 1.730; H 1.010 1.662 1.788"}}, {"species": "HI", "name": "hydrogen iodide", "formula": "HI", "smiles": "I", "spin": "singlet"}], "run_times": ["search over shapes, conformers and spins, with the learned potential OrbMol-v2, 4 runs (2 to 8 atoms): 10 to 51 s each on 4 vCPUs (AMD EPYC).", "PBE0-D3(BJ) relaxations and vibrations, in the DFT code, 2 runs (6 to 8 atoms): 1,036 to 2,000 s each on 8 vCPUs (AMD EPYC).", "single points in four functionals, with PBE0's charges and bond orders, in the DFT code, 3 runs (6 to 8 atoms): 277 to 434 s each on 8 vCPUs (AMD EPYC).", "PBE0-D3(BJ) relaxations and vibrations, in the DFT code, 2 runs (2 to 4 atoms): 7 to 9 s each on 4 vCPUs (AMD EPYC).", "single points in four functionals, with PBE0's charges and bond orders, in the DFT code, 3 runs (2 to 4 atoms): 7 to 15 s each on 4 vCPUs (AMD EPYC).", "PBE0 single points without and with spin–orbit coupling, in the DFT code, 4 runs (6 to 10 atoms): 20 to 33 s each on 8 vCPUs (AMD EPYC).", "CCSD(T) in a triple-zeta basis, and MP2 in a quadruple-zeta one, in the DFT code, 3 runs (6 to 10 atoms): 26 to 33 s each on one H200.", "PBE0 single points without and with spin–orbit coupling, in the DFT code, 3 runs (2 to 4 atoms): 3 to 4 s each on 4 vCPUs (AMD EPYC).", "CCSD(T) in a triple-zeta basis, and MP2 in a quadruple-zeta one, in the DFT code, 3 runs (2 to 4 atoms): 3 to 4 s each on 4 vCPUs (AMD EPYC).", "CCSD(T) in a triple-zeta basis, and MP2 in a quadruple-zeta one, in the DFT code (8 atoms): 223 s on 32 vCPUs (AMD EPYC).", "search for the saddle point, with the learned potential OrbMol-v2 (10 atoms): 85 s on 4 vCPUs (AMD EPYC).", "PBE0-D3(BJ) saddle search and vibrations, in the DFT code (10 atoms): 1,548 s on 16 vCPUs (AMD EPYC).", "ωB97M-V saddle search, relaxations and vibrations, in the DFT code (10 atoms): 3,696 s on 16 vCPUs (AMD EPYC).", "single points in four functionals, with PBE0's charges and bond orders, in the DFT code (10 atoms): 262 s on 16 vCPUs (AMD EPYC)."]}